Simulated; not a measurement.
{"formula": "BiCuO(AsO4)", "space_group": "P-1", "property": "magnetic ordering temperature, exchange couplings and magnons", "method": {"name": "r²SCAN+U (U = 3 eV on Cu) fit to collinear orders' energies, with a classical Monte Carlo", "program": "The DFT code and UppASD 6.0.2", "known_error": "Our tests had too few crystals with such spins to give its error."}, "notes": ["These values belong to the calculated collinear order, which may well not be the real one, and another order would have others.", "The couplings are from the energies of collinear orders, with the relaxed crystal held. 21 runs were made, in cells of up to 32 atoms. The k-meshes have 24 to 48 points.", "Without a U, this fit gave KCuF₃ five times its measured temperature, so with spins on Cu its temperatures may be far too high.", "The model leaves out anisotropy, which can hold a collinear order against a small gain.", "The Curie–Weiss temperature is much rougher than an ordering temperature, and can have the wrong sign where couplings compete.", "A coupling's neighbours are the number of such pairs that an atom of its first site has, on average.", "With the same couplings, quantum spins S would have mean-field and Curie–Weiss temperatures (S + 1)/S times as large as these classical ones.", "With a U the couplings and magnons may still be too strong. Classical spins order too low, which can hide that in the temperature.", "The values leave out spin–orbit coupling.", "The remaining notes are on the crystal's structure and ground state.", "In our tests on ten oxides and oxychlorides of divalent Cu, the gap in r²SCAN with a U missed measured ones by 0.4 eV on average, and was from 1.0 too narrow to 0.4 too wide.", "r²SCAN+U can choose the wrong magnetic order, or give one to a crystal that really has none.", "Where Cu is beyond divalent, the gap and the moments can be false: r²SCAN with a U gave both to LaCuO₃, whose films are paramagnetic metals (Wang et al., arXiv:2504.07369, 2025)."], "caution": "Some of these results are doubtful; see the notes after them.", "values": {"neel_temperature_K": null, "mean_field_temperature_K": null, "curie_weiss_temperature_K": -13, "model_keeps_the_order": false, "magnon_bandwidth_meV": null, "mean_spins_with_what_they_induce_μB": {"Cu": 1.0}, "chief_couplings": [{"pair": "Cu–Cu", "distance_Å": 3.06, "neighbours": 1, "spins": "opposed", "J_meV": -2.49}, {"pair": "Cu–Cu", "distance_Å": 4.9, "neighbours": 1, "spins": "opposed", "J_meV": 0.03}, {"pair": "Cu–Cu", "distance_Å": 5.12, "neighbours": 1, "spins": "opposed", "J_meV": -0.04}, {"pair": "Cu–Cu", "distance_Å": 5.15, "neighbours": 2, "spins": "parallel", "J_meV": 0.06}, {"pair": "Cu–Cu", "distance_Å": 5.53, "neighbours": 1, "spins": "opposed", "J_meV": -1.23}, {"pair": "Cu–Cu", "distance_Å": 6.02, "neighbours": 1, "spins": "opposed", "J_meV": 0.2}, {"pair": "Cu–Cu", "distance_Å": 6.83, "neighbours": 2, "spins": "parallel", "J_meV": 0.03}, {"pair": "Cu–Cu", "distance_Å": 7.36, "neighbours": 2, "spins": "parallel", "J_meV": 0.01}]}, "structure": {"cell": {"a": 5.152, "b": 6.83, "c": 7.315, "alpha": 112.89, "beta": 98.22, "gamma": 105.72}, "sites": [["Bi", "2i", 0.0992, 0.0312, 0.2614], ["Cu", "2i", 0.3337, 0.7443, 0.8789], ["As", "2i", 0.3447, 0.6072, 0.3072], ["O", "2i", 0.0782, 0.3722, 0.2694], ["O", "2i", 0.2286, 0.7216, 0.1599], ["O", "2i", 0.2744, 0.0419, 0.0171], ["O", "2i", 0.3697, 0.4479, 0.7483], ["O", "2i", 0.438, 0.7953, 0.5616]], "relaxed_in": "r²SCAN+U (U = 3 eV on Cu)", "starting_structure": "a calculated one from the Open Quantum Materials Database"}, "ground_state": {"method": "r²SCAN+U", "program": "dft", "energy_above_hull_meV_per_atom": 22, "magnetic_order": "antiferromagnetic"}, "notes_on_the_results": {"notes": ["They are fitted to E = −Σ J e·e over pairs of unit vectors, so a positive J favours parallel spins. There are 10 couplings, out to 7.4 Å, which take in those of longer bonds. Of the couplings, 2 are too small to tell from none, and taken as none. The fit has no separate term for one bond within that reach, at 6.42 Å, so its coupling is either missing or taken in by others. The fit misses the energies by 0.01 meV per spin, where those energies span 4.0 meV per spin. One of the orders lies 0.19 meV per spin below the calculated order.", "All of one atom's couplings add up to: Cu +3.75 meV. In such a sum each counts as positive where it favours this order. In the model, parallel spins lie 3.5 meV per spin above this order, with the structure held.", "Cooled in UppASD, the model ends in another collinear order, 0.20 meV per spin below this order. That gain is 9.5% of the cooled state's energy. In that state the Cu–Cu pairs at 6.02 Å that are opposed in this order have a mean cosine of +1.00.", "In a classical Monte Carlo (UppASD) the cooled state orders at 5.3 K, against 16 K in mean field. Since that state isn't the collinear order that was calculated, neither of its temperatures is given as a value."]}, "run_times": {"this_property": ["r²SCAN+U single point, 21 runs (spin-polarised): from 12 s (16 atoms, 48 k-points) to 25 s (32 atoms, 36 k-points) on 16 vCPUs (AMD EPYC), summing to 6.1 min.", "UppASD, classical Heisenberg Monte Carlo temperature scan with the model's ground state (2 spins and 11 couplings per cell, supercells of some thousands of spins): 44 s on 16 vCPUs (AMD EPYC).", "Together these used 1.8 vCPU-hours."]}}